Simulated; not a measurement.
{"material": "amorphous Ba₀.₅Si₀.₅O₁.₂₉N₀.₁₄ on GaN", "family": "amorphous insulators on GaN and silicon carbide", "design": {"channel": "GaN", "host": "Ba", "guest": "Si", "share": 0.5, "nitrogen": 0.1}, "what": "one periodic stack of amorphous Ba₀.₅Si₀.₅O₁.₂₉N₀.₁₄ and GaN(0001), with two interfaces", "formula": "Ba23Ga120H18N128O66Si23", "method": "Quenched from the melt with the learned potential PET-MAD, and partly relaxed in r²SCAN with the channel's inner planes held. The barriers use this stack's line-up, HSE06 edges for the channel, and dielectric-dependent PBE0 edges for the vibrating glass. The channel is two mirrored halves, whose backs are capped with hydrogen and face each other across a gap.", "check_against_measurements": {"summary": "Barriers for holes were compared with 18 photoemission values from three groups, mostly of simple oxides on GaN. A change of insulator within one group's values was 0.63 eV off, against 1.03 eV for predicting no change, but among the metal oxides alone it was hardly better than predicting no change. Barriers for electrons failed the same check (1.6 eV off, no better than no change), and oxynitrides, the interface's own dipole and the other properties are unchecked.", "properties": {"barrier for holes": {"bar": "missed, with an error in a change of 0.63 eV, where 0.5 was allowed and predicting no change gives 1.03", "least_change_taken_as_resolved": "0.65 eV"}}, "failed": {"barrier for electrons": "an error in a change of 1.63 eV, against a bar of 0.50 and 1.60 for predicting no change"}}, "known_limit": "Against 12 measured cases on GaN and SiC, ten of this method's conduction edges were within about 0.8 eV, as often high as low. MgO's was about 3 eV too low, and that of an oxide of Al and Ti 1.5 eV too high. So a change in the barrier for electrons between insulators was no better than predicting none.", "caveats": ["By our own rule, a cell is partly crystallised if its cations' strongest Bragg peak is over half a perfect crystal's. Glassy ones have 0.15 to 0.4 of it, and some lie between.", "The hybrid's gaps of these glasses can miss those of real films by about 2 eV either way. Silica's is 9.9 eV against a measured 8.9 (Afanas'ev and Stesmans, 2000), and MgO's barriers on GaN are 2.3 eV for holes and 0.1 for electrons, against a measured 1.2 and 2.8 (Supardan and colleagues, 2019)."], "against_photoemission": "This very pair wasn't compared. In the check's SiO₂ on GaN, the barrier for holes is within 0.1 eV of the median of 2 series of measurements (whose values span 1.2 eV). Nitrogen moves the valence edge, and this design may miss by another amount.", "quench_ps": 13.8, "partly_crystallised": false, "strongest_bragg_peak_of_the_cations": 0.2, "barriers_ev": {"electrons": 2.164, "holes": 0.623}, "r2scan_gap_at_one_k_point_ev": 0.963, "largest_force_left_ev_angstrom": 0.082, "structure_from_learned_potential": {"lattice_angstrom": [[9.567, 5.524, 0.0], [-9.567, 5.524, 0.0], [0.0, 0.0, 50.408]], "sites_fractional": [["Ga", 0.0019, 0.4945, 0.5557], ["Ga", 0.1582, 0.8245, 0.5587], ["Ga", 0.0046, 0.997, 0.5594], ["Ga", 0.1681, 0.3329, 0.5558], ["Ga", 0.3365, 0.6739, 0.5573], ["Ga", 0.3361, 0.1646, 0.5555], ["Ga", 0.4983, 0.4985, 0.5557], ["Ga", 0.667, 0.8361, 0.5558], ["Ga", 0.4993, 0.9994, 0.5531], ["Ga", 0.6683, 0.3318, 0.5527], ["Ga", 0.8306, 0.6608, 0.556], ["Ga", 0.8395, 0.1654, 0.5575], ["N", 0.1664, 0.6648, 0.5445], ["N", 0.3274, 0.9921, 0.5441], ["N", 0.1688, 0.1644, 0.5448], ["N", 0.3344, 0.5041, 0.5448], ["N", 0.5018, 0.8351, 0.5422], ["N", 0.5002, 0.3322, 0.5424], ["N", 0.6656, 0.6675, 0.5442], ["N", 0.8394, 0.9993, 0.545], ["N", 0.6711, 0.1648, 0.5438], ["N", 0.8366, 0.4974, 0.543], ["N", 0.9958, 0.8294, 0.5443], ["N", 0.0009, 0.3293, 0.5425], ["Ga", 0.1669, 0.667, 0.5056], ["Ga", 0.3313, 0.9981, 0.505], ["Ga", 0.1661, 0.1658, 0.5055], ["Ga", 0.3333, 0.5009, 0.5054], ["Ga", 0.5001, 0.8327, 0.5042], ["Ga", 0.4994, 0.3332, 0.5042], ["Ga", 0.6668, 0.6671, 0.5051], ["Ga", 0.8351, 0.0003, 0.5058], ["Ga", 0.6684, 0.1664, 0.5045], ["Ga", 0.8348, 0.5005, 0.5044], ["Ga", 0.9997, 0.8334, 0.5056], ["Ga", 0.9999, 0.3327, 0.5046], ["N", 0.0, 0.5, 0.4924], ["N", 0.1667, 0.8333, 0.4924], ["N", 0.0, 0.0, 0.4924], ["N", 0.1667, 0.3333, 0.4924], ["N", 0.3333, 0.6667, 0.4924], ["N", 0.3333, 0.1667, 0.4924], ["N", 0.5, 0.5, 0.4924], ["N", 0.6667, 0.8333, 0.4924], ["N", 0.5, 0.0, 0.4924], ["N", 0.6667, 0.3333, 0.4924], ["N", 0.8333, 0.6667, 0.4924], ["N", 0.8333, 0.1667, 0.4924], ["Ga", 0.0, 0.5, 0.4536], ["Ga", 0.1667, 0.8333, 0.4536], ["Ga", 0.0, 0.0, 0.4536], ["Ga", 0.1667, 0.3333, 0.4536], ["Ga", 0.3333, 0.6667, 0.4536], ["Ga", 0.3333, 0.1667, 0.4536], ["Ga", 0.5, 0.5, 0.4536], ["Ga", 0.6667, 0.8333, 0.4536], ["Ga", 0.5, 0.0, 0.4536], ["Ga", 0.6667, 0.3333, 0.4536], ["Ga", 0.8333, 0.6667, 0.4536], ["Ga", 0.8333, 0.1667, 0.4536], ["N", 0.1667, 0.6667, 0.4409], ["N", 0.3333, 1.0, 0.4409], ["N", 0.1667, 0.1667, 0.4409], ["N", 0.3333, 0.5, 0.4409], ["N", 0.5, 0.8333, 0.4409], ["N", 0.5, 0.3333, 0.4409], ["N", 0.6667, 0.6667, 0.4409], ["N", 0.8333, 1.0, 0.4409], ["N", 0.6667, 0.1667, 0.4409], ["N", 0.8333, 0.5, 0.4409], ["N", 0.0, 0.8333, 0.4409], ["N", 1.0, 0.3333, 0.4409], ["Ga", 0.1667, 0.6667, 0.402], ["Ga", 0.3333, 1.0, 0.402], ["Ga", 0.1667, 0.1667, 0.402], ["Ga", 0.3333, 0.5, 0.402], ["Ga", 0.5, 0.8333, 0.402], ["Ga", 0.5, 0.3333, 0.402], ["Ga", 0.6667, 0.6667, 0.402], ["Ga", 0.8333, 1.0, 0.402], ["Ga", 0.6667, 0.1667, 0.402], ["Ga", 0.8333, 0.5, 0.402], ["Ga", 0.0, 0.8333, 0.402], ["Ga", 1.0, 0.3333, 0.402], ["N", 0.0, 0.5, 0.3893], ["N", 0.1667, 0.8333, 0.3893], ["N", 0.0, 0.0, 0.3893], ["N", 0.1667, 0.3333, 0.3893], ["N", 0.3333, 0.6667, 0.3893], ["N", 0.3333, 0.1667, 0.3893], ["N", 0.5, 0.5, 0.3893], ["N", 0.6667, 0.8333, 0.3893], ["N", 0.5, 0.0, 0.3893], ["N", 0.6667, 0.3333, 0.3893], ["N", 0.8333, 0.6667, 0.3893], ["N", 0.8333, 0.1667, 0.3893], ["Ga", 0.0, 0.5, 0.3505], ["Ga", 0.1667, 0.8333, 0.3505], ["Ga", 0.0, 0.0, 0.3505], ["Ga", 0.1667, 0.3333, 0.3505], ["Ga", 0.3333, 0.6667, 0.3505], ["Ga", 0.3333, 0.1667, 0.3505], ["Ga", 0.5, 0.5, 0.3505], ["Ga", 0.6667, 0.8333, 0.3505], ["Ga", 0.5, 0.0, 0.3505], ["Ga", 0.6667, 0.3333, 0.3505], ["Ga", 0.8333, 0.6667, 0.3505], ["Ga", 0.8333, 0.1667, 0.3505], ["N", 0.1667, 0.6667, 0.3378], ["N", 0.3333, 1.0, 0.3378], ["N", 0.1667, 0.1667, 0.3378], ["N", 0.3333, 0.5, 0.3378], ["N", 0.5, 0.8333, 0.3378], ["N", 0.5, 0.3333, 0.3378], ["N", 0.6667, 0.6667, 0.3378], ["N", 0.8333, 1.0, 0.3378], ["N", 0.6667, 0.1667, 0.3378], ["N", 0.8333, 0.5, 0.3378], ["N", 0.0, 0.8333, 0.3378], ["N", 1.0, 0.3333, 0.3378], ["H", 0.3333, 1.0, 0.3176], ["H", 0.1667, 0.1667, 0.3176], ["H", 0.3333, 0.5, 0.3176], ["H", 0.5, 0.8333, 0.3176], ["H", 0.6667, 0.6667, 0.3176], ["H", 0.6667, 0.1667, 0.3176], ["H", 0.8333, 0.5, 0.3176], ["H", 0.0, 0.8333, 0.3176], ["H", 1.0, 0.3333, 0.3176], ["Ga", 0.0034, 0.5025, 0.0019], ["Ga", 0.1688, 0.8309, 0.9987], ["Ga", 0.9995, 0.0002, 0.0001], ["Ga", 0.1655, 0.3322, 0.0008], ["Ga", 0.3348, 0.6697, 0.0005], ["Ga", 0.3274, 0.1632, 0.0004], ["Ga", 0.5021, 0.5014, 0.999], ["Ga", 0.6707, 0.8378, 0.0007], ["Ga", 0.5023, 0.0088, 0.9957], ["Ga", 0.6671, 0.3365, 0.9999], ["Ga", 0.8352, 0.6689, 0.0018], ["Ga", 0.8348, 0.1676, 0.0024], ["N", 0.1698, 0.6688, 0.0139], ["N", 0.3333, 0.9989, 0.0116], ["N", 0.1644, 0.1662, 0.0139], ["N", 0.3355, 0.5012, 0.0116], ["N", 0.5022, 0.8394, 0.0111], ["N", 0.4971, 0.3321, 0.0119], ["N", 0.6657, 0.6682, 0.0129], ["N", 0.8352, 0.0007, 0.0143], ["N", 0.667, 0.1704, 0.0121], ["N", 0.8345, 0.5005, 0.0133], ["N", 0.004, 0.8353, 0.0121], ["N", 0.0018, 0.335, 0.0135], ["Ga", 0.1674, 0.6676, 0.052], ["Ga", 0.3337, 0.9994, 0.0506], ["Ga", 0.1663, 0.1663, 0.0519], ["Ga", 0.334, 0.5003, 0.0511], ["Ga", 0.5005, 0.8352, 0.0506], ["Ga", 0.4995, 0.3331, 0.0511], ["Ga", 0.6661, 0.6669, 0.0516], ["Ga", 0.8339, 0.9998, 0.0522], ["Ga", 0.6656, 0.1666, 0.0511], ["Ga", 0.8333, 0.4995, 0.0518], ["Ga", 0.0015, 0.8342, 0.0513], ["Ga", 0.0006, 0.3335, 0.052], ["N", 0.0, 0.5, 0.0642], ["N", 0.1667, 0.8333, 0.0642], ["N", 0.0, 0.0, 0.0642], ["N", 0.1667, 0.3333, 0.0642], ["N", 0.3333, 0.6667, 0.0642], ["N", 0.3333, 0.1667, 0.0642], ["N", 0.5, 0.5, 0.0642], ["N", 0.6667, 0.8333, 0.0642], ["N", 0.5, 0.0, 0.0642], ["N", 0.6667, 0.3333, 0.0642], ["N", 0.8333, 0.6667, 0.0642], ["N", 0.8333, 0.1667, 0.0642], ["Ga", 0.0, 0.5, 0.103], ["Ga", 0.1667, 0.8333, 0.103], ["Ga", 0.0, 0.0, 0.103], ["Ga", 0.1667, 0.3333, 0.103], ["Ga", 0.3333, 0.6667, 0.103], ["Ga", 0.3333, 0.1667, 0.103], ["Ga", 0.5, 0.5, 0.103], ["Ga", 0.6667, 0.8333, 0.103], ["Ga", 0.5, 0.0, 0.103], ["Ga", 0.6667, 0.3333, 0.103], ["Ga", 0.8333, 0.6667, 0.103], ["Ga", 0.8333, 0.1667, 0.103], ["N", 0.1667, 0.6667, 0.1157], ["N", 0.3333, 1.0, 0.1157], ["N", 0.1667, 0.1667, 0.1157], ["N", 0.3333, 0.5, 0.1157], ["N", 0.5, 0.8333, 0.1157], ["N", 0.5, 0.3333, 0.1157], ["N", 0.6667, 0.6667, 0.1157], ["N", 0.8333, 1.0, 0.1157], ["N", 0.6667, 0.1667, 0.1157], ["N", 0.8333, 0.5, 0.1157], ["N", 0.0, 0.8333, 0.1157], ["N", 1.0, 0.3333, 0.1157], ["Ga", 0.1667, 0.6667, 0.1546], ["Ga", 0.3333, 1.0, 0.1546], ["Ga", 0.1667, 0.1667, 0.1546], ["Ga", 0.3333, 0.5, 0.1546], ["Ga", 0.5, 0.8333, 0.1546], ["Ga", 0.5, 0.3333, 0.1546], ["Ga", 0.6667, 0.6667, 0.1546], ["Ga", 0.8333, 1.0, 0.1546], ["Ga", 0.6667, 0.1667, 0.1546], ["Ga", 0.8333, 0.5, 0.1546], ["Ga", 0.0, 0.8333, 0.1546], ["Ga", 1.0, 0.3333, 0.1546], ["N", 0.0, 0.5, 0.1673], ["N", 0.1667, 0.8333, 0.1673], ["N", 0.0, 0.0, 0.1673], ["N", 0.1667, 0.3333, 0.1673], ["N", 0.3333, 0.6667, 0.1673], ["N", 0.3333, 0.1667, 0.1673], ["N", 0.5, 0.5, 0.1673], ["N", 0.6667, 0.8333, 0.1673], ["N", 0.5, 0.0, 0.1673], ["N", 0.6667, 0.3333, 0.1673], ["N", 0.8333, 0.6667, 0.1673], ["N", 0.8333, 0.1667, 0.1673], ["Ga", 0.0, 0.5, 0.2061], ["Ga", 0.1667, 0.8333, 0.2061], ["Ga", 0.0, 0.0, 0.2061], ["Ga", 0.1667, 0.3333, 0.2061], ["Ga", 0.3333, 0.6667, 0.2061], ["Ga", 0.3333, 0.1667, 0.2061], ["Ga", 0.5, 0.5, 0.2061], ["Ga", 0.6667, 0.8333, 0.2061], ["Ga", 0.5, 0.0, 0.2061], ["Ga", 0.6667, 0.3333, 0.2061], ["Ga", 0.8333, 0.6667, 0.2061], ["Ga", 0.8333, 0.1667, 0.2061], ["N", 0.1667, 0.6667, 0.2188], ["N", 0.3333, 1.0, 0.2188], ["N", 0.1667, 0.1667, 0.2188], ["N", 0.3333, 0.5, 0.2188], ["N", 0.5, 0.8333, 0.2188], ["N", 0.5, 0.3333, 0.2188], ["N", 0.6667, 0.6667, 0.2188], ["N", 0.8333, 1.0, 0.2188], ["N", 0.6667, 0.1667, 0.2188], ["N", 0.8333, 0.5, 0.2188], ["N", 0.0, 0.8333, 0.2188], ["N", 1.0, 0.3333, 0.2188], ["H", 0.3333, 1.0, 0.239], ["H", 0.1667, 0.1667, 0.239], ["H", 0.3333, 0.5, 0.239], ["H", 0.5, 0.8333, 0.239], ["H", 0.6667, 0.6667, 0.239], ["H", 0.6667, 0.1667, 0.239], ["H", 0.8333, 0.5, 0.239], ["H", 0.0, 0.8333, 0.239], ["H", 1.0, 0.3333, 0.239], ["O", 0.4711, 0.7719, 0.7601], ["Si", 0.504, 0.1622, 0.6039], ["Si", 0.7738, 0.5105, 0.7453], ["Si", 0.745, 0.2816, 0.8686], ["Si", 0.0675, 0.8843, 0.6145], ["O", 0.6471, 0.8686, 0.5912], ["O", 0.0483, 0.982, 0.8357], ["O", 0.7956, 0.6159, 0.7218], ["Si", 0.3396, 0.6788, 0.739], ["O", 0.227, 0.1744, 0.7446], ["O", 0.5045, 0.4729, 0.592], ["Ba", 0.7241, 0.1803, 0.7068], ["O", 0.4872, 0.7083, 0.8557], ["O", 0.1741, 0.1814, 0.9206], ["Si", 0.9595, 0.0818, 0.6959], ["Ba", 0.0829, 0.5742, 0.8705], ["Ba", 0.7001, 0.7964, 0.7336], ["O", 0.6563, 0.4611, 0.6334], ["O", 0.0343, 0.9575, 0.7711], ["Si", 0.6223, 0.5567, 0.8966], ["O", 0.7019, 0.7151, 0.785], ["O", 0.5327, 0.5098, 0.9616], ["O", 0.6727, 0.3742, 0.9631], ["N", 0.1596, 0.6224, 0.9184], ["N", 0.6707, 0.4875, 0.8163], ["Ba", 0.9954, 0.7844, 0.6871], ["O", 0.0264, 0.9868, 0.5961], ["O", 0.316, 0.6658, 0.9633], ["O", 0.3659, 0.5702, 0.7222], ["O", 0.4424, 0.0708, 0.7099], ["O", 0.2058, 0.8648, 0.8293], ["Si", 0.1122, 0.3201, 0.8182], ["O", 0.6353, 0.3169, 0.5912], ["Ba", 0.1176, 0.3361, 0.7538], ["N", 0.6929, 0.6281, 0.865], ["N", 0.1742, 0.9065, 0.7319], ["O", 0.9847, 0.9922, 0.7208], ["O", 0.8916, 0.3081, 0.8815], ["Si", 0.1658, 0.6493, 0.951], ["Si", 0.7714, 0.5668, 0.8434], ["Ba", 0.4565, 0.2087, 0.9253], ["O", 0.9309, 0.6957, 0.8346], ["Si", 0.6412, 0.4727, 0.6021], ["Ba", 0.1145, 0.7486, 0.7806], ["Ba", 0.9388, 0.5516, 0.6331], ["O", 0.0007, 0.4593, 0.5915], ["O", 0.6869, 0.3391, 0.675], ["O", 0.8201, 0.0277, 0.9218], ["O", 0.1948, 0.6023, 0.755], ["Si", 0.6378, 0.753, 0.8692], ["O", 0.8435, 0.1548, 0.9661], ["O", 0.8734, 0.1827, 0.594], ["Si", 0.5382, 0.9383, 0.769], ["Si", 0.6832, 0.5224, 0.9521], ["O", 0.518, 0.0257, 0.5928], ["O", 0.4655, 0.4243, 0.8929], ["O", 0.5206, 0.1838, 0.6353], ["Ba", 0.2325, 0.2193, 0.6332], ["O", 0.8552, 0.5906, 0.7738], ["O", 0.7048, 0.8747, 0.9644], ["O", 0.3492, 0.8055, 0.7193], ["O", 0.3677, 0.7444, 0.5917], ["Ba", 0.8514, 0.3332, 0.9321], ["Si", 0.7031, 0.5717, 0.7874], ["Ba", 0.9764, 0.1188, 0.8807], ["Si", 0.0702, 0.8533, 0.8456], ["O", 0.964, 0.2605, 0.8038], ["O", 0.2016, 0.9713, 0.6334], ["O", 0.6184, 0.4655, 0.7611], ["O", 0.6033, 0.7021, 0.9015], ["O", 0.1001, 0.7892, 0.5936], ["O", 0.0323, 0.5131, 0.9657], ["Si", 0.3415, 0.9464, 0.7296], ["Ba", 0.3516, 0.9119, 0.6629], ["O", 0.2801, 0.1438, 0.9645], ["O", 0.6973, 0.1922, 0.8414], ["O", 0.7871, 0.375, 0.7414], ["O", 0.0386, 0.0741, 0.6698], ["O", 0.5644, 0.9683, 0.8002], ["Si", 0.0132, 0.3281, 0.6041], ["Ba", 0.82, 0.9658, 0.6349], ["O", 0.7922, 0.4503, 0.8604], ["O", 0.684, 0.0267, 0.7534], ["N", 0.7162, 0.5328, 0.9194], ["N", 0.2399, 0.326, 0.8012], ["Ba", 0.1767, 0.4777, 0.6789], ["O", 0.3667, 0.1543, 0.5914], ["Si", 0.1095, 0.0098, 0.742], ["O", 0.7907, 0.9862, 0.6912], ["Ba", 0.5241, 0.872, 0.9312], ["O", 0.7448, 0.9108, 0.8609], ["O", 0.1603, 0.7892, 0.9622], ["O", 0.5304, 0.8832, 0.6354], ["Ba", 0.9909, 0.7979, 0.9255], ["O", 0.785, 0.5948, 0.5905], ["Ba", 0.2597, 0.112, 0.7975], ["Si", 0.5683, 0.3312, 0.6558], ["Si", 0.1509, 0.1609, 0.9523], ["O", 0.9343, 0.7932, 0.6339], ["O", 0.4137, 0.9766, 0.7604], ["Ba", 0.4221, 0.4597, 0.8412], ["O", 0.1527, 0.3314, 0.592], ["O", 0.5084, 0.0388, 0.9601], ["O", 0.0269, 0.3421, 0.6358], ["O", 0.6213, 0.2041, 0.8904], ["Ba", 0.8327, 0.949, 0.8078], ["Ba", 0.4878, 0.9466, 0.847], ["Ba", 0.3143, 0.4789, 0.9268], ["O", 0.0043, 0.239, 0.7061], ["Ba", 0.4522, 0.3233, 0.7158], ["O", 0.818, 0.6554, 0.9655], ["Ba", 0.7398, 0.2705, 0.7939], ["Si", 0.8429, 0.018, 0.9531], ["N", 0.9946, 0.018, 0.9618], ["Si", 0.511, 0.8664, 0.6044], ["O", 0.0792, 0.8343, 0.8769], ["O", 0.1355, 0.3738, 0.848], ["O", 0.1242, 0.6647, 0.6692], ["O", 0.168, 0.3083, 0.9642], ["N", 0.4278, 0.3307, 0.667]]}, "structure_after_r2scan": {"lattice_angstrom": [[9.567, 5.524, 0.0], [-9.567, 5.524, 0.0], [0.0, 0.0, 50.408]], "sites_fractional": [["Ga", 0.0005, 0.4933, 0.5564], ["Ga", 0.1564, 0.823, 0.5588], ["Ga", 0.0026, 0.9951, 0.5594], ["Ga", 0.1665, 0.3317, 0.5562], ["Ga", 0.3353, 0.6729, 0.5577], ["Ga", 0.3342, 0.1635, 0.5555], ["Ga", 0.4973, 0.4974, 0.556], ["Ga", 0.6659, 0.8355, 0.5561], ["Ga", 0.4977, 0.9984, 0.5537], ["Ga", 0.667, 0.3309, 0.5533], ["Ga", 0.8296, 0.6595, 0.5564], ["Ga", 0.8381, 0.1643, 0.5577], ["N", 0.1653, 0.6634, 0.5447], ["N", 0.3263, 0.9911, 0.5441], ["N", 0.1672, 0.1633, 0.5448], ["N", 0.3333, 0.5031, 0.545], ["N", 0.5006, 0.8347, 0.5425], ["N", 0.4994, 0.3314, 0.5425], ["N", 0.6646, 0.6668, 0.5443], ["N", 0.838, 0.9985, 0.545], ["N", 0.6693, 0.164, 0.544], ["N", 0.8353, 0.4959, 0.5432], ["N", 0.9944, 0.8279, 0.5442], ["N", 0.9998, 0.3286, 0.5426], ["Ga", 0.1667, 0.6667, 0.5058], ["Ga", 0.3312, 0.9979, 0.5051], ["Ga", 0.1659, 0.1657, 0.5056], ["Ga", 0.3331, 0.5009, 0.5056], ["Ga", 0.4999, 0.8328, 0.5044], ["Ga", 0.4994, 0.3333, 0.5043], ["Ga", 0.6667, 0.6671, 0.5054], ["Ga", 0.835, 0.0002, 0.5059], ["Ga", 0.6682, 0.1663, 0.5048], ["Ga", 0.8347, 0.5004, 0.5047], ["Ga", 0.9994, 0.8332, 0.5057], ["Ga", 0.9998, 0.3328, 0.5048], ["N", 0.0, 0.5, 0.4924], ["N", 0.1667, 0.8333, 0.4924], ["N", 0.0, 0.0, 0.4924], ["N", 0.1667, 0.3333, 0.4924], ["N", 0.3333, 0.6667, 0.4924], ["N", 0.3333, 0.1667, 0.4924], ["N", 0.5, 0.5, 0.4924], ["N", 0.6667, 0.8333, 0.4924], ["N", 0.5, 0.0, 0.4924], ["N", 0.6667, 0.3333, 0.4924], ["N", 0.8333, 0.6667, 0.4924], ["N", 0.8333, 0.1667, 0.4924], ["Ga", 0.0, 0.5, 0.4536], ["Ga", 0.1667, 0.8333, 0.4536], ["Ga", 0.0, 0.0, 0.4536], ["Ga", 0.1667, 0.3333, 0.4536], ["Ga", 0.3333, 0.6667, 0.4536], ["Ga", 0.3333, 0.1667, 0.4536], ["Ga", 0.5, 0.5, 0.4536], ["Ga", 0.6667, 0.8333, 0.4536], ["Ga", 0.5, 0.0, 0.4536], ["Ga", 0.6667, 0.3333, 0.4536], ["Ga", 0.8333, 0.6667, 0.4536], ["Ga", 0.8333, 0.1667, 0.4536], ["N", 0.1667, 0.6667, 0.4409], ["N", 0.3333, 1.0, 0.4409], ["N", 0.1667, 0.1667, 0.4409], ["N", 0.3333, 0.5, 0.4409], ["N", 0.5, 0.8333, 0.4409], ["N", 0.5, 0.3333, 0.4409], ["N", 0.6667, 0.6667, 0.4409], ["N", 0.8333, 1.0, 0.4409], ["N", 0.6667, 0.1667, 0.4409], ["N", 0.8333, 0.5, 0.4409], ["N", 0.0, 0.8333, 0.4409], ["N", 1.0, 0.3333, 0.4409], ["Ga", 0.1667, 0.6667, 0.402], ["Ga", 0.3333, 1.0, 0.402], ["Ga", 0.1667, 0.1667, 0.402], ["Ga", 0.3333, 0.5, 0.402], ["Ga", 0.5, 0.8333, 0.402], ["Ga", 0.5, 0.3333, 0.402], ["Ga", 0.6667, 0.6667, 0.402], ["Ga", 0.8333, 1.0, 0.402], ["Ga", 0.6667, 0.1667, 0.402], ["Ga", 0.8333, 0.5, 0.402], ["Ga", 0.0, 0.8333, 0.402], ["Ga", 1.0, 0.3333, 0.402], ["N", 0.0, 0.5, 0.3893], ["N", 0.1667, 0.8333, 0.3893], ["N", 0.0, 0.0, 0.3893], ["N", 0.1667, 0.3333, 0.3893], ["N", 0.3333, 0.6667, 0.3893], ["N", 0.3333, 0.1667, 0.3893], ["N", 0.5, 0.5, 0.3893], ["N", 0.6667, 0.8333, 0.3893], ["N", 0.5, 0.0, 0.3893], ["N", 0.6667, 0.3333, 0.3893], ["N", 0.8333, 0.6667, 0.3893], ["N", 0.8333, 0.1667, 0.3893], ["Ga", 0.0, 0.5, 0.3505], ["Ga", 0.1667, 0.8333, 0.3505], ["Ga", 0.0, 0.0, 0.3505], ["Ga", 0.1667, 0.3333, 0.3505], ["Ga", 0.3333, 0.6667, 0.3505], ["Ga", 0.3333, 0.1667, 0.3505], ["Ga", 0.5, 0.5, 0.3505], ["Ga", 0.6667, 0.8333, 0.3505], ["Ga", 0.5, 0.0, 0.3505], ["Ga", 0.6667, 0.3333, 0.3505], ["Ga", 0.8333, 0.6667, 0.3505], ["Ga", 0.8333, 0.1667, 0.3505], ["N", 0.1667, 0.6667, 0.3378], ["N", 0.3333, 1.0, 0.3378], ["N", 0.1667, 0.1667, 0.3378], ["N", 0.3333, 0.5, 0.3378], ["N", 0.5, 0.8333, 0.3378], ["N", 0.5, 0.3333, 0.3378], ["N", 0.6667, 0.6667, 0.3378], ["N", 0.8333, 1.0, 0.3378], ["N", 0.6667, 0.1667, 0.3378], ["N", 0.8333, 0.5, 0.3378], ["N", 0.0, 0.8333, 0.3378], ["N", 1.0, 0.3333, 0.3378], ["H", 0.3333, 1.0, 0.3176], ["H", 0.1667, 0.1667, 0.3176], ["H", 0.3333, 0.5, 0.3176], ["H", 0.5, 0.8333, 0.3176], ["H", 0.6667, 0.6667, 0.3176], ["H", 0.6667, 0.1667, 0.3176], ["H", 0.8333, 0.5, 0.3176], ["H", 0.0, 0.8333, 0.3176], ["H", 1.0, 0.3333, 0.3176], ["Ga", 0.0035, 0.5039, 0.0017], ["Ga", 0.1682, 0.8318, 0.9987], ["Ga", 0.9999, 0.0024, 0.0001], ["Ga", 0.1658, 0.3337, 0.0007], ["Ga", 0.3345, 0.6711, 0.0002], ["Ga", 0.3273, 0.1645, 0.0003], ["Ga", 0.5021, 0.5025, 0.9991], ["Ga", 0.6709, 0.8392, 0.0004], ["Ga", 0.5019, 0.01, 0.9959], ["Ga", 0.6671, 0.3378, 0.9998], ["Ga", 0.835, 0.6699, 0.0018], ["Ga", 0.8346, 0.1687, 0.0023], ["N", 0.1698, 0.6701, 0.0139], ["N", 0.3327, 0.0, 0.0116], ["N", 0.1648, 0.1678, 0.0139], ["N", 0.3357, 0.5029, 0.0116], ["N", 0.5024, 0.8403, 0.0111], ["N", 0.4972, 0.3331, 0.012], ["N", 0.6658, 0.6696, 0.0129], ["N", 0.8354, 0.0019, 0.0143], ["N", 0.6673, 0.1719, 0.0122], ["N", 0.8347, 0.5019, 0.0133], ["N", 0.0037, 0.8366, 0.0121], ["N", 0.002, 0.3363, 0.0135], ["Ga", 0.1674, 0.6677, 0.0519], ["Ga", 0.3335, 0.9995, 0.0506], ["Ga", 0.1663, 0.1665, 0.0519], ["Ga", 0.334, 0.5006, 0.051], ["Ga", 0.5005, 0.8353, 0.0505], ["Ga", 0.4994, 0.3331, 0.0511], ["Ga", 0.6661, 0.6672, 0.0515], ["Ga", 0.8339, 0.9999, 0.0521], ["Ga", 0.6656, 0.1668, 0.051], ["Ga", 0.8333, 0.4997, 0.0517], ["Ga", 0.0015, 0.8344, 0.0512], ["Ga", 0.0006, 0.3337, 0.0519], ["N", 0.0, 0.5, 0.0642], ["N", 0.1667, 0.8333, 0.0642], ["N", 0.0, 0.0, 0.0642], ["N", 0.1667, 0.3333, 0.0642], ["N", 0.3333, 0.6667, 0.0642], ["N", 0.3333, 0.1667, 0.0642], ["N", 0.5, 0.5, 0.0642], ["N", 0.6667, 0.8333, 0.0642], ["N", 0.5, 0.0, 0.0642], ["N", 0.6667, 0.3333, 0.0642], ["N", 0.8333, 0.6667, 0.0642], ["N", 0.8333, 0.1667, 0.0642], ["Ga", 0.0, 0.5, 0.103], ["Ga", 0.1667, 0.8333, 0.103], ["Ga", 0.0, 0.0, 0.103], ["Ga", 0.1667, 0.3333, 0.103], ["Ga", 0.3333, 0.6667, 0.103], ["Ga", 0.3333, 0.1667, 0.103], ["Ga", 0.5, 0.5, 0.103], ["Ga", 0.6667, 0.8333, 0.103], ["Ga", 0.5, 0.0, 0.103], ["Ga", 0.6667, 0.3333, 0.103], ["Ga", 0.8333, 0.6667, 0.103], ["Ga", 0.8333, 0.1667, 0.103], ["N", 0.1667, 0.6667, 0.1157], ["N", 0.3333, 1.0, 0.1157], ["N", 0.1667, 0.1667, 0.1157], ["N", 0.3333, 0.5, 0.1157], ["N", 0.5, 0.8333, 0.1157], ["N", 0.5, 0.3333, 0.1157], ["N", 0.6667, 0.6667, 0.1157], ["N", 0.8333, 1.0, 0.1157], ["N", 0.6667, 0.1667, 0.1157], ["N", 0.8333, 0.5, 0.1157], ["N", 0.0, 0.8333, 0.1157], ["N", 1.0, 0.3333, 0.1157], ["Ga", 0.1667, 0.6667, 0.1546], ["Ga", 0.3333, 1.0, 0.1546], ["Ga", 0.1667, 0.1667, 0.1546], ["Ga", 0.3333, 0.5, 0.1546], ["Ga", 0.5, 0.8333, 0.1546], ["Ga", 0.5, 0.3333, 0.1546], ["Ga", 0.6667, 0.6667, 0.1546], ["Ga", 0.8333, 1.0, 0.1546], ["Ga", 0.6667, 0.1667, 0.1546], ["Ga", 0.8333, 0.5, 0.1546], ["Ga", 0.0, 0.8333, 0.1546], ["Ga", 1.0, 0.3333, 0.1546], ["N", 0.0, 0.5, 0.1673], ["N", 0.1667, 0.8333, 0.1673], ["N", 0.0, 0.0, 0.1673], ["N", 0.1667, 0.3333, 0.1673], ["N", 0.3333, 0.6667, 0.1673], ["N", 0.3333, 0.1667, 0.1673], ["N", 0.5, 0.5, 0.1673], ["N", 0.6667, 0.8333, 0.1673], ["N", 0.5, 0.0, 0.1673], ["N", 0.6667, 0.3333, 0.1673], ["N", 0.8333, 0.6667, 0.1673], ["N", 0.8333, 0.1667, 0.1673], ["Ga", 0.0, 0.5, 0.2061], ["Ga", 0.1667, 0.8333, 0.2061], ["Ga", 0.0, 0.0, 0.2061], ["Ga", 0.1667, 0.3333, 0.2061], ["Ga", 0.3333, 0.6667, 0.2061], ["Ga", 0.3333, 0.1667, 0.2061], ["Ga", 0.5, 0.5, 0.2061], ["Ga", 0.6667, 0.8333, 0.2061], ["Ga", 0.5, 0.0, 0.2061], ["Ga", 0.6667, 0.3333, 0.2061], ["Ga", 0.8333, 0.6667, 0.2061], ["Ga", 0.8333, 0.1667, 0.2061], ["N", 0.1667, 0.6667, 0.2188], ["N", 0.3333, 1.0, 0.2188], ["N", 0.1667, 0.1667, 0.2188], ["N", 0.3333, 0.5, 0.2188], ["N", 0.5, 0.8333, 0.2188], ["N", 0.5, 0.3333, 0.2188], ["N", 0.6667, 0.6667, 0.2188], ["N", 0.8333, 1.0, 0.2188], ["N", 0.6667, 0.1667, 0.2188], ["N", 0.8333, 0.5, 0.2188], ["N", 0.0, 0.8333, 0.2188], ["N", 1.0, 0.3333, 0.2188], ["H", 0.3333, 1.0, 0.239], ["H", 0.1667, 0.1667, 0.239], ["H", 0.3333, 0.5, 0.239], ["H", 0.5, 0.8333, 0.239], ["H", 0.6667, 0.6667, 0.239], ["H", 0.6667, 0.1667, 0.239], ["H", 0.8333, 0.5, 0.239], ["H", 0.0, 0.8333, 0.239], ["H", 1.0, 0.3333, 0.239], ["O", 0.4603, 0.7688, 0.7619], ["Si", 0.4976, 0.1596, 0.6043], ["Si", 0.7621, 0.5095, 0.745], ["Si", 0.7421, 0.2864, 0.8683], ["Si", 0.0615, 0.8779, 0.6143], ["O", 0.6455, 0.8686, 0.5915], ["O", 0.0488, 0.9881, 0.8369], ["O", 0.7921, 0.6191, 0.7219], ["Si", 0.329, 0.6743, 0.7407], ["O", 0.23, 0.1716, 0.7452], ["O", 0.5021, 0.4721, 0.5921], ["Ba", 0.7175, 0.1748, 0.7065], ["O", 0.4853, 0.7138, 0.8567], ["O", 0.1746, 0.187, 0.9204], ["Si", 0.9548, 0.0763, 0.6971], ["Ba", 0.0793, 0.5783, 0.8702], ["Ba", 0.6829, 0.7867, 0.733], ["O", 0.6513, 0.4592, 0.6338], ["O", 0.0409, 0.9609, 0.773], ["Si", 0.621, 0.5617, 0.8965], ["O", 0.7103, 0.7249, 0.7849], ["O", 0.5315, 0.5104, 0.9618], ["O", 0.6731, 0.3768, 0.9632], ["N", 0.1573, 0.6237, 0.9182], ["N", 0.6687, 0.4942, 0.8165], ["Ba", 0.9922, 0.7863, 0.688], ["O", 0.0199, 0.9807, 0.596], ["O", 0.3149, 0.6698, 0.9632], ["O", 0.3573, 0.5661, 0.7242], ["O", 0.4331, 0.0609, 0.7092], ["O", 0.2043, 0.8682, 0.8301], ["Si", 0.1101, 0.3233, 0.8179], ["O", 0.6305, 0.3137, 0.5917], ["Ba", 0.1261, 0.3354, 0.7535], ["N", 0.6928, 0.6347, 0.8652], ["N", 0.1656, 0.901, 0.7321], ["O", 0.9788, 0.9921, 0.7231], ["O", 0.8886, 0.3113, 0.8811], ["Si", 0.164, 0.652, 0.9508], ["Si", 0.7697, 0.5719, 0.8434], ["Ba", 0.4577, 0.2191, 0.9249], ["O", 0.93, 0.7005, 0.835], ["Si", 0.6378, 0.4703, 0.6025], ["Ba", 0.1064, 0.7501, 0.7813], ["Ba", 0.933, 0.5452, 0.6344], ["O", 0.9973, 0.4564, 0.5921], ["O", 0.6728, 0.3327, 0.6756], ["O", 0.8225, 0.0321, 0.9216], ["O", 0.1845, 0.5978, 0.7568], ["Si", 0.6373, 0.7587, 0.8695], ["O", 0.8426, 0.157, 0.9661], ["O", 0.8698, 0.1798, 0.594], ["Si", 0.5308, 0.9377, 0.7692], ["Si", 0.6821, 0.5242, 0.9521], ["O", 0.5131, 0.0232, 0.5932], ["O", 0.4637, 0.4303, 0.8925], ["O", 0.51, 0.1816, 0.6356], ["Ba", 0.2237, 0.2115, 0.634], ["O", 0.8485, 0.5822, 0.7736], ["O", 0.7052, 0.8781, 0.9642], ["O", 0.3387, 0.7979, 0.7204], ["O", 0.3666, 0.7414, 0.5922], ["Ba", 0.8511, 0.3349, 0.9315], ["Si", 0.7026, 0.5774, 0.7874], ["Ba", 0.9777, 0.1233, 0.8799], ["Si", 0.069, 0.8578, 0.8461], ["O", 0.9619, 0.2651, 0.8035], ["O", 0.1967, 0.9662, 0.6328], ["O", 0.6111, 0.4768, 0.7611], ["O", 0.6041, 0.7079, 0.9019], ["O", 0.0944, 0.7836, 0.5932], ["O", 0.0313, 0.5152, 0.9657], ["Si", 0.3325, 0.9406, 0.7296], ["Ba", 0.3441, 0.9068, 0.6628], ["O", 0.281, 0.1486, 0.9644], ["O", 0.6913, 0.1992, 0.841], ["O", 0.7579, 0.3652, 0.7405], ["O", 0.0342, 0.062, 0.6716], ["O", 0.5607, 0.9754, 0.8001], ["Si", 0.0093, 0.3241, 0.6045], ["Ba", 0.8165, 0.9603, 0.636], ["O", 0.7891, 0.4557, 0.8609], ["O", 0.674, 0.0212, 0.7527], ["N", 0.7127, 0.5343, 0.9195], ["N", 0.2379, 0.3249, 0.8017], ["Ba", 0.1828, 0.4764, 0.679], ["O", 0.3617, 0.152, 0.5913], ["Si", 0.1076, 0.0084, 0.7431], ["O", 0.7863, 0.9799, 0.6919], ["Ba", 0.5278, 0.8828, 0.9303], ["O", 0.7434, 0.9168, 0.8613], ["O", 0.1567, 0.7907, 0.9623], ["O", 0.5283, 0.882, 0.6358], ["Ba", 0.9859, 0.8007, 0.9255], ["O", 0.7817, 0.5909, 0.5906], ["Ba", 0.2678, 0.117, 0.7984], ["Si", 0.5567, 0.3304, 0.6562], ["Si", 0.1516, 0.1649, 0.9521], ["O", 0.9294, 0.787, 0.6338], ["O", 0.4063, 0.9755, 0.7603], ["Ba", 0.4224, 0.4697, 0.8402], ["O", 0.149, 0.3284, 0.5922], ["O", 0.5076, 0.0405, 0.9605], ["O", 0.0211, 0.3339, 0.6362], ["O", 0.6196, 0.207, 0.8905], ["Ba", 0.8388, 0.9567, 0.8074], ["Ba", 0.4869, 0.9501, 0.8471], ["Ba", 0.3125, 0.4842, 0.9261], ["O", 0.0004, 0.2354, 0.7061], ["Ba", 0.4543, 0.3133, 0.7156], ["O", 0.8166, 0.6571, 0.9657], ["Ba", 0.735, 0.2704, 0.7931], ["Si", 0.8437, 0.0213, 0.9528], ["N", 0.9954, 0.022, 0.9618], ["Si", 0.5092, 0.8652, 0.6048], ["O", 0.0757, 0.837, 0.8775], ["O", 0.1329, 0.3801, 0.8476], ["O", 0.1213, 0.6605, 0.6692], ["O", 0.169, 0.3122, 0.9642], ["N", 0.4186, 0.334, 0.6672]]}, "definitions": "The barrier for holes is the channel's valence edge less the insulator's, and that for electrons is the insulator's conduction edge less the channel's. By our own rule, the glass's valence edge passes over one filled level for every 20 anions, which in oxides usually puts it 0.2 to 0.7 eV under the highest, and with nitrogen can put it further. Its conduction edge passes over up to as many empty levels that are spread over fewer than ten atoms.", "run_times": ["r²SCAN and HSE06 on the channel's crystal (4 atoms): 11 s on 16 vCPUs (Intel Xeon).", "melt, quench and vibrations of the glass with PET-MAD, 6 runs (102 atoms): 1,307 to 1,697 s each on 4 vCPUs (AMD EPYC).", "r²SCAN relaxation of the glass in the DFT code, 6 runs (102 atoms): 195 to 742 s each on 16 vCPUs (Intel Xeon).", "levels of the glass in the DFT code, once with HSE06 and twice with dielectric-dependent PBE0, 6 runs (102 atoms): 338 to 494 s each on 16 vCPUs (Intel Xeon).", "melt and quench of the insulator on the channel with PET-MAD, 10 runs (288 atoms): 1,045 to 1,647 s each on 16 vCPUs (AMD EPYC).", "r²SCAN relaxation of the stack in the DFT code, 10 runs (378 atoms): 562 to 1,182 s each on 16 vCPUs (AMD EPYC, Intel Xeon)."]}